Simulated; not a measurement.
{"formula": "Pt3Ga2Bi", "space_group": "Cmcm", "property": "optical response and colour of a metal", "method": {"name": "r²SCAN", "program": "dft", "known_error": "In our tests on 21 metals, its reflectance near 633 nm missed the measured one by 4 percentage points in the median, but by 19 to 28 in copper, TiN and AuAl₂, and in an earlier test by 38 in VN."}, "notes": ["The spectrum is that of independent particles, without local fields or spin–orbit coupling. The free electrons' damping isn't calculated, but taken as 0.1 eV. The transitions between bands are smeared by 0.1 eV, and their lifetimes, which would smooth peaks and dips, are left out.", "A reflectance is a flat surface's at normal incidence, and the colour is that of its mirror reflection in daylight. They and ε are means over polarisations. The film is free-standing and has that mean ε, and the sunlight is AM1.5G. The sphere is far smaller than the wavelength, and a value for a range is a mean over photon energy.", "The lowest plasmon is taken as the first energy at which ε₁ rises through zero with an ε₂ under 2, or under 5 if that zero is sharp. The strongest peak of energy loss can lie far higher. Over 8 eV ε₁ often grazes zero, so the plasmon can be many eV wide, and another zero could have counted. Its energy hasn't been tested against measurement."], "values": {"unscreened_plasma_energy_of_free_electrons_eV": 5.15, "least_unscreened_plasma_energy_over_polarisations_eV": 4.65, "polarisation_of_plasmon_and_onset": "along b", "lowest_plasmon_eV": 15.98, "interband_onset_eV": null, "reflectance_percent": {"450 nm": 53, "550 nm": 57, "633 nm": 60, "650 nm": 61}, "permittivity_at_633_nm": {"ε1": -8.0, "ε2": 15}, "interband_ε2": {"0.5 eV": 127, "0.75 eV": 73, "1 eV": 44, "1.25 eV": 32, "1.5 eV": 21, "2 eV": 15, "3 eV": 11, "5 eV": 8.8}, "plasmonic_quality_−ε1/ε2_at_633_nm": 0.52, "colour_CIELAB": {"L*": 81, "a*": 1, "b*": 4, "C*": 4}, "sunlight_absorbed_by_an_opaque_piece_percent": 33, "daylight_through_a_10_nm_film_percent": 29, "width_of_hyperbolic_range_eV": 0.0, "absorption_of_a_small_sphere_in_water_um2_per_um3": {"400 to 700 nm": 17, "700 to 1350 nm": 4.7}, "mean_interband_ε2_from_800_to_2500_nm": 54}, "structure": {"cell": {"a": 11.781, "b": 6.929, "c": 5.503}, "sites": [["Pt", "4a", 0, 0, 0], ["Pt", "8e", 0.3081, 0, 0], ["Ga", "8g", 0.1604, 0.1787, 0.25], ["Bi", "4c", 0, 0.6582, 0.25]], "relaxed_in": "r²SCAN", "starting_structure": "a guess, made by putting other elements into a known structure and scaling its cell"}, "ground_state": {"method": "r²SCAN", "program": "dft", "energy_above_hull_meV_per_atom": 55, "magnetic_order": "none"}, "notes_on_the_results": {"notes": ["The free electrons' plasma energy is 5.15 eV (5.3 along a, 5.5 along b and 4.6 along c). The plasmon is given for light polarised along b, where the crystal conducts best. With the transitions between bands, the lowest plasmon lies at 15.98 eV, where that polarisation's ε₁ rises through zero and ε₂, with the free electrons' part, is 1.3.", "For light polarised along b, the ε₂ of the transitions between bands is already over 1 at 0.3 eV, the lowest energy that is looked at, so no onset is given. A clear window, in which it stays under 1 just above the plasmon, is looked for only where the plasmon lies under 5 eV.", "At 633 nm, by axis, ε is −12 + 17i along a, −14 + 17i along b and 1.8 + 12i along c. Depending on the polarisation, it reflects 68% along a, 70% along b and 43% along c, a contrast of 27 points.", "The absorption of a small sphere of it in water has no strong, clear peak between 0.5 and 5 eV, but rises to 63 μm² per μm³ by 5 eV. The sphere's plasmon needs ε₁ near −3.5 and a small ε₂.", "From 1.83 eV to 4.88 eV, ε₁ is negative for one polarisation and positive for another. But to count as hyperbolic it has to be larger in size than ε₂ in both, and no such range is 0.05 eV wide. Within that stretch it comes nearest at 3.52 eV, where ε is −4.1 + 9.8i along a, −4.1 + 9.5i along b and 4.5 + 11i along c."]}, "run_times": {"this_property": ["r²SCAN single point with independent-particle optics (12 atoms, 256 k-points, 64-point k-mesh for the optics, 194 bands, k·p interpolation between the k-points): 3.3 min on 4 vCPUs (Intel Xeon)."]}}